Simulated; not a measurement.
{"property": "how strain changes a hop's barrier", "host": "polar Hf0.5Zr0.5O2 with its cations ordered", "formula": "HfZrO4", "defect": "an interstitial Zn", "symbol": "Zn_i", "method": "Plane-wave PAW DFT, in a supercell of 144 sites with one k-point away from Γ, Gaussian smearing of 0.01 eV and no symmetry, at 0 K and without vibrations, dispersion or spin–orbit coupling. The starts are the lowest form and the highest saddle of the lowest path for long-range travel that a search with elastic bands had found in r²SCAN, without strain and with an older build. r²SCAN relaxed the atoms to 0.005 eV/Å without strain, and to 0.01 at each strain of the series. The saddle, to twice those forces, came from a minimum-mode search that tested its curvature and order once but not its ends, and was mostly followed by relaxations across that mode and our own Newton steps along it. HSE06 and PBEsol each moved the atoms again, without strain. Each method has its own lattice and elastic constants, and its cutoff's middle is 570 eV in r²SCAN, 510 eV in HSE06 and 510 eV in PBEsol. Each relaxed cell was searched for lower electronic states. A strained one starts from the unstrained structure and magnetic order, so another form may come lower under strain. Dipoles come from the stress less the perfect supercell's, averaged over the defect's own symmetry.", "known_error": "This kind missed its check against measurements. The main methods missed five measured migration volumes, all small, by 93% of their mean size on average. Only one was in a host with a gap, germanium, where r²SCAN has the right sign but over twice the size. No saddle's anisotropy was checked. A migration volume can depend on the supercell's size, mostly in oxides and Ge. In r²SCAN a larger supercell changed 13 of 77 migration volumes by over 10% and 0.5 Å³, with a median of 19% among those. Ten of them were among the 32 in oxides, and two among the five in Ge.", "definitions": "Strain and stress are positive in tension. The conventional cell's a lies along x and its b in the plane of x and y, and tensors are listed as xx, yy, zz, yz, xz and xy. The elastic dipole is minus the formation energy's slope in the strain, with the atoms' chemical potentials fixed. The relaxation volume is that energy's slope in the pressure, where 1 Å³ is 6.24 meV/GPa. It's the crystal's change of volume at a fixed number of sites. An atom's listed neighbours are only its nearest, and may leave out bonds that are over about a tenth longer. The barrier is the saddle's energy over the lowest form's, which needn't lie beside it, and leaves out the defect's formation. The migration dipole is the saddle's less the mean over the lowest form's orientations, and a positive migration volume means that pressure raises the barrier. Under biaxial strain the crystal is a film on the named plane with a free face, and under uniaxial stress a bar along the named direction with free sides, both by linear elasticity.", "notes": ["Another saddle on the path lay within 0.15 eV of this one, and could become the highest under strain.", "Another form lay within 0.15 eV of the lowest, and could fall below it under strain.", "This charge needn't be the stable one at a given Fermi level.", "The series changes the barrier by more than the margin at which the search met another path's top. No such rival was strained, so at the larger strains this needn't be the barrier to travel.", "Without strain, one such path runs only along one line, or any equivalent one, and the search found none as low that spreads further."], "host_crystal": {"space_group": "Pc", "a_b_c_Å": {"r²SCAN": [5.265, 5.051, 5.078], "HSE06": [5.256, 5.046, 5.072], "PBEsol": [5.242, 5.034, 5.056]}, "β_in_r²SCAN_degrees": 90.2, "volume_per_atom_Å3": {"r²SCAN": 11.25, "HSE06": 11.21, "PBEsol": 11.12}, "bulk_modulus_GPa": {"r²SCAN": 214, "HSE06": 215, "PBEsol": 215}, "elastic_constants_in_r²SCAN_GPa": {"C11": 374, "C12": 143, "C13": 108, "C15": -1, "C22": 404, "C23": 130, "C25": 3, "C33": 395, "C35": 2, "C44": 92, "C46": -2, "C55": 89, "C66": 130}, "band_gap_eV": {"r²SCAN": 4.47, "HSE06": 5.63, "PBEsol": 3.93}, "gap_under_pressure_meV_per_GPa": {"r²SCAN": 13.0, "HSE06": 10.9, "PBEsol": 14.0}}, "lowest_form": {"charge": 0, "net_spin_μB": 0, "structure_in_r²SCAN": {"point_group_within_0.1_Å": "1", "in_words": "One Zn lies between the sites, with 3 O at 1.98 to 2.08 Å, 1 O at 2.29 Å, 1 Zr at 2.59 Å, 4 Hf at 2.60 to 2.73 Å and 1 Zr at 2.82 Å. One O has 1 Zn at 1.98 Å, 1 Zr at 2.19 Å, 1 Hf at 2.20 Å, 1 Hf at 2.45 Å and 1 Zr at 2.49 Å, and lies 0.64 Å from a site of O, which in the perfect crystal has 3 neighbours at a mean 2.11 Å.", "nearest_atoms_Å": ["O -0.58 -0.52 -0.60", "Zn 0.58 0.52 0.60", "O 1.52 1.79 -0.70", "O 2.11 -0.76 0.02", "Zr 0.08 0.87 -2.15", "Hf 0.43 -2.07 0.59", "O 1.85 1.96 1.87", "Hf -2.12 0.90 0.67", "Zr -2.38 -1.72 -1.84", "Zr 0.07 0.92 3.11", "Hf 0.46 3.24 0.63", "Hf 3.29 0.92 0.63"]}, "Bader_charges_and_volumes_in_r²SCAN": "Zn +0.44 e and 10.4 Å³; O -1.35 e and 11.1 Å³; the perfect host's Hf +2.73 e and 9.8 Å³; the perfect host's O -1.36 e and 12.0 Å³; the perfect host's Zr +2.70 e and 9.9 Å³", "elastic_dipole_eV": {"r²SCAN": [13.2, 17.4, 17.4, -2.0, -2.6, -1.1], "HSE06": [13.8, 17.6, 17.3, -1.5, -2.9, -1.2], "PBEsol": [12.7, 16.4, 16.9, -2.1, -2.5, -0.7]}, "relaxation_volume_Å3": {"r²SCAN": 11.9, "HSE06": 12.0, "PBEsol": 11.5}}, "saddle": {"charge": 0, "net_spin_μB": 0, "structure_in_r²SCAN": {"point_group_within_0.1_Å": "1", "in_words": "One Zn lies between the sites, with 3 O at 1.90 to 2.02 Å, 1 O at 2.27 Å, 1 Zr at 2.38 Å and 1 Hf at 2.63 Å. One O has 1 Zn at 1.99 Å, 1 Zr at 2.05 Å and 2 Hf at 2.13 Å, and lies 0.73 Å from a site of O, which in the perfect crystal has 4 neighbours at a mean 2.19 Å. The host's other largest moves are O by 0.91 Å, Zr by 0.65 Å and O by 0.43 Å.", "nearest_atoms_Å": ["O 0.18 0.82 -0.53", "Zn -0.18 -0.82 0.53", "O 1.50 -1.69 0.27", "O -0.46 0.28 2.19", "Zr 0.86 1.88 1.09", "Hf -1.52 1.68 -1.49", "Hf 1.18 -0.62 -1.72", "O -1.29 -2.74 1.03", "Zr -2.46 -0.88 1.20", "O -2.43 -1.57 3.21"]}, "Bader_charges_and_volumes_in_r²SCAN": "Zn +0.68 e and 11.7 Å³; O -1.31 e and 10.2 Å³", "elastic_dipole_eV": {"r²SCAN": [25.5, 20.7, 18.3, -2.0, -2.3, 3.3], "HSE06": [25.6, 20.6, 19.1, -1.7, -2.1, 3.1], "PBEsol": [24.1, 19.5, 17.1, -2.7, -1.3, 2.9]}, "relaxation_volume_Å3": {"r²SCAN": 16.2, "HSE06": 16.4, "PBEsol": 15.0}}, "hop": {"largest_moves_between_its_ends": "Zn by (-1.5, 0.0, -2.5) Å", "barrier_eV": {"r²SCAN": 1.69, "HSE06": 1.68, "PBEsol": 1.69}, "migration_dipole_eV": {"r²SCAN": [12.3, 3.3, 0.9, -2.0, 0.3, 3.3], "HSE06": [11.9, 3.0, 1.8, -1.7, 0.8, 3.1], "PBEsol": [11.4, 3.1, 0.2, -2.7, 1.2, 2.9]}, "migration_volume_Å3": {"r²SCAN": 4.3, "HSE06": 4.4, "PBEsol": 3.6}, "slopes_of_the_barrier": {"meV_per_%_of_biaxial_strain": {"(0 0 1)": {"r²SCAN": -151, "HSE06": -138, "PBEsol": -143}}, "meV_per_%_of_strain_under_uniaxial_stress": {"[1 0 0]": {"r²SCAN": -112, "HSE06": -107, "PBEsol": -103}}}, "classical_rates_with_an_assumed_prefactor_of_1e13_per_s": {"at_400_°C": {"log10_of_hops_per_s": {"r²SCAN": 0.4, "HSE06": 0.4, "PBEsol": 0.4}, "factor_at_1_GPa_of_pressure": {"r²SCAN": 0.63, "HSE06": 0.62, "PBEsol": 0.68}, "range_of_the_methods_in_decades": 0.0}}}, "agreement_of_the_methods": "Each of the defect's volumes and slopes has 3 methods. Of the 5 that aren't close to zero, they agree on every sign, and their range is a median 8% of the largest size. With r²SCAN in a supercell of 312 sites with its own shape and k-point, the migration volume is 4.3 Å³ against 4.3, which differs by 0% of the host's volume per atom. Its dipole's components change by up to 0.6 eV and its principal values by 0.7, of at most 13.4. The barrier there is 1.65 eV against 1.69, a change of 2%.", "series_in_r²SCAN": {"hydrostatic_pressure": {"volume_change_%": [-1.5, 0.0, 1.5], "pressure_GPa": [3.35, 0.0, -3.07], "lowest_form": {"change_in_formation_energy_meV": [243, 0, -235], "mean_distance_from_Zn_to_its_3_nearest_O_Å": [2.024, 2.031, 2.039]}, "saddle": {"change_in_formation_energy_meV": [317, 0, -335], "mean_distance_from_Zn_to_its_3_nearest_O_Å": [1.953, 1.97, 1.981]}, "barrier_eV": [1.76, 1.685, 1.586]}, "biaxial_strain_on_(0 0 1)": {"strain_%": [-2.0, -1.0, 0.0, 1.0, 2.0], "stress_GPa": [-10.07, -4.84, 0.0, 4.34, 8.03], "volume_change_per_unit_strain": 1.4, "lowest_form": {"change_in_formation_energy_meV": [393, 200, 0, -202, -404], "mean_distance_from_Zn_to_its_3_nearest_O_Å": [2.014, 2.021, 2.031, 2.045, 2.061]}, "saddle": {"change_in_formation_energy_meV": [638, 328, 0, -363, -705], "mean_distance_from_Zn_to_its_3_nearest_O_Å": [1.932, 1.947, 1.97, 1.98, 1.99]}, "barrier_eV": [1.93, 1.814, 1.685, 1.524, 1.384]}, "uniaxial_stress_along_[1 0 0]": {"strain_%": [-1.0, 0.0, 1.0], "stress_GPa": [-3.23, 0.0, 3.01], "volume_change_per_unit_strain": 0.53, "lowest_form": {"change_in_formation_energy_meV": [49, 0, -49], "mean_distance_from_Zn_to_its_3_nearest_O_Å": [2.028, 2.031, 2.035]}, "saddle": {"change_in_formation_energy_meV": [150, 0, -175], "mean_distance_from_Zn_to_its_3_nearest_O_Å": [1.96, 1.97, 1.977]}, "barrier_eV": [1.786, 1.685, 1.559]}}, "run_times": ["r²SCAN relaxation and search for lower states of the perfect supercell, in the DFT code (144 atoms): 185 s on 8 vCPUs (AMD EPYC).", "r²SCAN relaxation and search for lower states, in the DFT code (145 atoms): 292 s on 8 vCPUs (AMD EPYC).", "r²SCAN relaxations and searches for lower states under strain of the perfect supercell, in the DFT code, 3 runs (144 atoms): 378 to 863 s each on 8 vCPUs (AMD EPYC).", "r²SCAN relaxations and searches for lower states under strain, in the DFT code (145 atoms): 2,694 s on 8 vCPUs (Intel Xeon).", "r²SCAN saddle search and search for lower states, in the DFT code (145 atoms): 2,796 s on 8 vCPUs (Intel Xeon).", "r²SCAN saddle searches and searches for lower states under strain, in the DFT code (145 atoms): 17,893 s on 8 vCPUs (Intel Xeon).", "HSE06 relaxation and search for lower states of the perfect supercell, in the DFT code (144 atoms): 38 s on one H100.", "HSE06 relaxation and search for lower states, in the DFT code (145 atoms): 2,979 s on 16 vCPUs (AMD EPYC 9755).", "HSE06 saddle search and search for lower states, in the DFT code (145 atoms): 4,093 s on 16 vCPUs (Intel Xeon).", "PBEsol relaxation and search for lower states of the perfect supercell, in the DFT code (144 atoms): 92 s on 8 vCPUs (AMD EPYC).", "PBEsol relaxation and search for lower states, in the DFT code (145 atoms): 235 s on 8 vCPUs (Intel Xeon).", "PBEsol saddle search and search for lower states, in the DFT code (145 atoms): 403 s on 8 vCPUs (Intel Xeon).", "r²SCAN relaxation and search for lower states of the perfect supercell, in the DFT code (312 atoms): 691 s on 32 vCPUs (AMD EPYC).", "r²SCAN relaxation and search for lower states, in the DFT code (313 atoms): 796 s on 32 vCPUs (Intel Xeon).", "r²SCAN saddle search and search for lower states, in the DFT code (313 atoms): 1,716 s on 32 vCPUs (Intel Xeon)."]}